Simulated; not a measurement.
{"material": "Cu(001) on La₂SiO₅(−101) (X1 oxyorthosilicate structure)", "family": "metal films on oxides and halides", "design": {"metal": "Cu(001)", "substrate": "La2SiO5(-101)"}, "interface": "Cu(001) on La₂SiO₅(−101) (X1 oxyorthosilicate structure)", "metal_structure": "fcc", "model": "A clean film on a clean face, at 0 K. It is strained to a common cell with at least six of its atoms to a layer, and never to a smaller one or a multiple of that, even where the two lattices match, so it usually meets the face at many different sites. The work of adhesion is the work to part them, or twice the metal's surface energy if that is less. The contact angle follows from it by the Young–Dupré equation.", "method": "r²SCAN+rVV10 with PAW at 450 eV, in the DFT code. The learned potential PET-MAD searched for the face's reconstruction and the film's placing, and DFT relaxed the lowest that it found, with the ceramic's lower half held and the film's outer layers rigid. There is no dipole correction. Each material's crystal and surface energy, and an insulator's band edges, were calculated once beforehand, and aren't among this design's timed runs.", "check_against_measurements": {"summary": "The work of adhesion was compared with published wetting, mostly read at second hand (Harding 1970, Ogino 1973, Li 1992, Gladkikh 2015, and others). Nearly all is of liquid drops, whose works were divided by 0.78, the median ratio of the liquids' measured tensions to the calculated surface energies. On 46 pairs, changes were 0.73 J/m² off, against 0.84 for predicting none, but changes of substrate alone were no better than predicting none, and Fe, Co and Ni on silica came out about 1 J/m² too low. So the least change is supported only for a change of metal. A single contact angle, fitted to all pairs, does better, at 0.60. Pairs that reacted in the laboratory were left out, though some are allowed here, such as Ti on MgO. The angle was not scored, and the height and the barrier are unchecked. Three pairs that were found later, on Y₂O₃ and BaTiO₃, were missed by 0.4 to 0.6 J/m², and leave those figures nearly as they are. Only 16 of the listed crystals were compared, so the rest are unchecked, as are films of Sb, Bi and compounds.", "properties": {"work of adhesion": {"bar": "missed, with an error in a change of 0.73 J/m² where at most 0.45 was allowed, and 73% of signs right where 80% were needed", "least_change_taken_as_resolved": "0.8 J/m²"}}, "failed": {"a work of adhesion's change between two substrates": "an error in a change of 0.68 J/m², against a bar of 0.45 and 0.60 for predicting no change"}}, "caution": "Some of these results are doubtful; see the notes after them.", "work_of_adhesion_J_per_m2": 1.02, "work_to_part_J_per_m2": 1.02, "work_to_part_before_sides_relax_J_per_m2": 1.19, "work_to_part_by_PET_MAD_J_per_m2": 0.73, "given_back_as_sides_relax_J_per_m2": {"film": 0.1, "ceramic": 0.07}, "contact_angle_degrees": 120, "metal_surface_energy_J_per_m2": 2.02, "ceramic_surface_energy_mean_of_both_faces_J_per_m2": 0.92, "first_layer_above_highest_ceramic_atom_angstrom": 1.83, "first_layer_to_nearest_ceramic_atom": {"Cu–O": {"least_angstrom": 2.07, "mean_angstrom": 2.74, "film_atoms": 12, "film_atoms_near_the_least": 5, "near_means_within_angstrom": 0.35}, "Cu–La": {"least_angstrom": 2.94, "mean_angstrom": 3.38, "film_atoms": 12, "film_atoms_near_the_least": 4, "near_means_within_angstrom": 0.35}, "Cu–Si": {"least_angstrom": 3.1, "mean_angstrom": 3.88, "film_atoms": 12, "film_atoms_near_the_least": 4, "near_means_within_angstrom": 0.35}}, "in_the_top_angstrom_of_a_cell_of_the_bare_face": "5 O and 2 La", "area_angstrom2": 72.4, "film_principal_strains": [-0.012, -0.0364], "angle_as_laid_between_film_shortest_in_plane_bond_and_face_shortest_repeat_degrees": 0.0, "k_mesh": [4, 3, 1], "electron_barrier_with_HSE06_edges_eV": 2.57, "ceramic_HSE06_gap_on_its_mesh_eV": 6.28, "barrier_range_over_the_middle_atoms_eV": 0.36, "barrier_definition": "The bulk's HSE06 conduction edge, lined up on the electrostatic potential at the slab's middle atoms, less the slab's r²SCAN+rVV10 Fermi level. The range is the span of those atoms' line-ups. That span is between single sites of a thin, relaxed slab, and isn't the mean's error. In 173 test designs the innermost atoms alone moved the mean by at most about 0.25 eV.", "bulk_HSE06_and_r2SCAN_edges_seconds_on_16_CPUs": 377, "crystals": ["La₂SiO₅ is indexed in P21/c, with a = 9.288 Å, b = 7.463 Å, c = 7.031 Å, β = 108.5°, as DFT relaxed it. It started from the Materials Project's entry mp-5152, which PET-MAD relaxed first."], "structure_relaxed_by_PET_MAD": {"cell_angstrom": [[0.0, 7.463, 0.0], [-9.705, 0.0, 0.0], [0.0, 0.0, 30.123]], "elements": ["O", "O", "O", "O", "O", "La", "La", "Si", "Si", "La", "La", "O", "O", "O", "O", "O", "O", "O", "O", "O", "O", "La", "La", "Si", "Si", "La", "La", "O", "O", "O", "O", "O", "O", "O", "O", "O", "O", "La", "La", "Si", "Si", "La", "La", "O", "O", "O", "O", "O", "O", "O", "O", "O", "O", "La", "La", "Si", "Si", "La", "La", "O", "O", "O", "O", "O", "Cu", "Cu", "Cu", "Cu", "Cu", "Cu", "Cu", "Cu", "Cu", "Cu", "Cu", "Cu", "Cu", "Cu", "Cu", "Cu", "Cu", "Cu", "Cu", "Cu", "Cu", "Cu", "Cu", "Cu", "Cu", "Cu", "Cu", "Cu", "Cu", "Cu", "Cu", "Cu", "Cu", "Cu", "Cu", "Cu", "Cu", "Cu", "Cu", "Cu", "Cu", "Cu", "Cu", "Cu", "Cu", "Cu", "Cu", "Cu"], "positions_angstrom": [[-1.15, 0.616, 5.5], [-4.599, 3.894, 5.762], [-7.136, 2.738, 5.928], [-2.465, 5.598, 6.047], [-7.154, 6.542, 6.165], [-2.511, 2.685, 6.361], [-8.574, 0.905, 6.425], [-1.699, 6.926, 6.542], [-5.698, 3.066, 6.633], [-8.412, 4.7, 6.858], [-4.842, 6.151, 6.825], [-0.263, 2.878, 7.126], [-4.922, 1.775, 7.206], [-0.341, 6.518, 7.402], [-2.771, 0.322, 7.454], [-6.142, 4.211, 7.765], [-2.663, 3.203, 8.635], [-6.057, 7.144, 8.937], [-8.469, 0.986, 8.927], [-3.936, 5.603, 9.116], [-8.627, 4.664, 9.195], [-3.975, 1.092, 9.443], [-0.358, 2.798, 9.576], [-3.194, 4.318, 9.734], [-7.126, 0.577, 9.789], [-0.274, 6.537, 9.946], [-6.35, 4.889, 10.086], [-1.666, 0.945, 10.34], [-6.379, 1.868, 10.385], [-1.83, 4.703, 10.556], [-4.241, 3.455, 10.637], [-7.688, 6.955, 10.896], [-4.117, 0.535, 11.85], [-7.569, 4.017, 12.12], [-0.265, 2.766, 12.185], [-5.422, 5.624, 12.34], [-0.436, 6.531, 12.406], [-5.451, 2.596, 12.676], [-1.831, 0.95, 12.771], [-4.678, 6.908, 12.948], [-8.621, 3.163, 13.028], [-1.763, 4.67, 13.144], [-7.864, 6.397, 13.267], [-3.183, 2.798, 13.585], [-7.882, 1.891, 13.672], [-3.322, 6.502, 13.782], [-5.737, 0.322, 13.83], [-9.18, 4.279, 14.103], [-5.638, 3.2, 15.041], [-8.998, 7.24, 15.341], [-1.722, 0.989, 15.368], [-6.928, 5.629, 15.431], [-1.851, 4.653, 15.583], [-6.911, 1.202, 15.98], [-3.324, 2.797, 15.989], [-6.126, 4.398, 16.061], [-0.381, 0.61, 16.226], [-3.183, 6.561, 16.284], [-9.32, 4.8, 16.425], [-4.668, 0.892, 16.609], [-9.385, 1.919, 16.86], [-4.718, 4.818, 16.771], [-7.17, 3.61, 17.042], [-0.895, 6.914, 17.29], [-7.023, 9.264, 19.221], [-4.734, 10.528, 19.022], [-2.493, 9.364, 19.191], [-9.586, 9.415, 18.971], [-7.046, 6.81, 19.13], [-4.76, 8.092, 18.682], [-2.49, 6.842, 19.225], [-9.581, 6.846, 19.094], [-7.134, 11.755, 19.06], [-4.766, 12.991, 18.842], [-2.473, 11.802, 19.198], [-9.685, 11.842, 19.323], [-8.408, 10.543, 20.95], [-6.002, 10.556, 21.044], [-3.567, 10.588, 21.079], [-1.139, 10.539, 20.974], [-8.411, 8.082, 20.912], [-5.94, 8.03, 20.979], [-3.577, 8.103, 20.982], [-1.115, 8.112, 20.916], [-8.393, 5.617, 20.942], [-5.991, 5.536, 20.966], [-3.602, 5.615, 21.005], [-1.16, 5.638, 20.999], [-7.206, 9.327, 22.843], [-4.78, 9.327, 22.843], [-2.354, 9.327, 22.843], [-9.632, 9.327, 22.843], [-7.206, 6.839, 22.843], [-4.78, 6.839, 22.843], [-2.354, 6.839, 22.843], [-9.632, 6.839, 22.843], [-7.206, 11.814, 22.843], [-4.78, 11.814, 22.843], [-2.354, 11.814, 22.843], [-9.632, 11.814, 22.843], [-8.419, 10.571, 24.623], [-5.993, 10.571, 24.623], [-3.567, 10.571, 24.623], [-1.14, 10.571, 24.623], [-8.419, 8.083, 24.623], [-5.993, 8.083, 24.623], [-3.567, 8.083, 24.623], [-1.14, 8.083, 24.623], [-8.419, 5.595, 24.623], [-5.993, 5.595, 24.623], [-3.567, 5.595, 24.623], [-1.14, 5.595, 24.623]]}, "structure_relaxed_by_DFT": {"cell_angstrom": [[0.0, 7.463, 0.0], [-9.705, 0.0, 0.0], [0.0, 0.0, 30.123]], "elements": ["O", "O", "O", "O", "O", "La", "La", "Si", "Si", "La", "La", "O", "O", "O", "O", "O", "O", "O", "O", "O", "O", "La", "La", "Si", "Si", "La", "La", "O", "O", "O", "O", "O", "O", "O", "O", "O", "O", "La", "La", "Si", "Si", "La", "La", "O", "O", "O", "O", "O", "O", "O", "O", "O", "O", "La", "La", "Si", "Si", "La", "La", "O", "O", "O", "O", "O", "Cu", "Cu", "Cu", "Cu", "Cu", "Cu", "Cu", "Cu", "Cu", "Cu", "Cu", "Cu", "Cu", "Cu", "Cu", "Cu", "Cu", "Cu", "Cu", "Cu", "Cu", "Cu", "Cu", "Cu", "Cu", "Cu", "Cu", "Cu", "Cu", "Cu", "Cu", "Cu", "Cu", "Cu", "Cu", "Cu", "Cu", "Cu", "Cu", "Cu", "Cu", "Cu", "Cu", "Cu", "Cu", "Cu", "Cu", "Cu"], "positions_angstrom": [[-1.15, 0.616, 5.5], [-4.599, 3.894, 5.762], [-7.136, 2.738, 5.928], [-2.465, 5.598, 6.047], [-7.154, 6.542, 6.165], [-2.511, 2.685, 6.361], [-8.574, 0.905, 6.425], [-1.699, 6.926, 6.542], [-5.698, 3.066, 6.633], [-8.412, 4.7, 6.858], [-4.842, 6.151, 6.825], [-0.263, 2.878, 7.126], [-4.922, 1.775, 7.206], [-0.341, 6.518, 7.402], [-2.771, 0.322, 7.454], [-6.142, 4.211, 7.765], [-2.663, 3.203, 8.635], [-6.057, 7.144, 8.937], [-8.469, 0.986, 8.927], [-3.936, 5.603, 9.116], [-8.627, 4.664, 9.195], [-3.975, 1.092, 9.443], [-0.358, 2.798, 9.576], [-3.194, 4.318, 9.734], [-7.126, 0.577, 9.789], [-0.274, 6.537, 9.946], [-6.35, 4.889, 10.086], [-1.666, 0.945, 10.34], [-6.379, 1.868, 10.385], [-1.83, 4.703, 10.556], [-4.241, 3.455, 10.637], [-7.688, 6.955, 10.896], [-4.11, 0.513, 11.838], [-7.556, 4.013, 12.104], [-0.251, 2.744, 12.166], [-5.427, 5.604, 12.346], [-0.434, 6.525, 12.392], [-5.444, 2.576, 12.663], [-1.829, 0.935, 12.762], [-4.667, 6.886, 12.941], [-8.603, 3.146, 13.005], [-1.743, 4.651, 13.129], [-7.843, 6.379, 13.258], [-3.168, 2.792, 13.571], [-7.842, 1.879, 13.635], [-3.306, 6.479, 13.772], [-5.716, 0.309, 13.83], [-9.164, 4.255, 14.089], [-5.622, 3.204, 15.023], [-8.969, 7.258, 15.291], [-1.709, 0.988, 15.344], [-6.924, 5.631, 15.434], [-1.841, 4.632, 15.568], [-6.894, 1.204, 15.958], [-3.314, 2.796, 15.968], [-6.116, 4.394, 16.05], [-0.354, 0.609, 16.186], [-3.152, 6.552, 16.266], [-9.3, 4.788, 16.41], [-4.653, 0.882, 16.614], [-9.361, 1.917, 16.83], [-4.711, 4.816, 16.771], [-7.16, 3.594, 17.025], [-0.856, 6.896, 17.235], [-7.026, 9.255, 19.2], [-4.742, 10.506, 18.997], [-2.494, 9.34, 19.172], [-9.593, 9.402, 18.946], [-7.059, 6.804, 19.114], [-4.769, 8.074, 18.665], [-2.514, 6.824, 19.225], [-9.616, 6.827, 19.074], [-7.137, 11.749, 19.053], [-4.773, 12.972, 18.824], [-2.476, 11.782, 19.184], [-9.694, 11.825, 19.296], [-8.417, 10.532, 20.929], [-6.007, 10.549, 21.013], [-3.575, 10.569, 21.052], [-1.146, 10.524, 20.952], [-8.427, 8.073, 20.884], [-5.96, 8.024, 20.961], [-3.592, 8.088, 20.968], [-1.132, 8.093, 20.898], [-8.409, 5.601, 20.913], [-6.002, 5.533, 20.947], [-3.614, 5.589, 20.986], [-1.174, 5.612, 20.982], [-7.216, 9.311, 22.813], [-4.79, 9.311, 22.813], [-2.364, 9.311, 22.813], [-9.642, 9.311, 22.813], [-7.216, 6.824, 22.813], [-4.79, 6.824, 22.813], [-2.364, 6.824, 22.813], [-9.642, 6.824, 22.813], [-7.216, 11.799, 22.813], [-4.79, 11.799, 22.813], [-2.364, 11.799, 22.813], [-9.642, 11.799, 22.813], [-8.429, 10.555, 24.593], [-6.003, 10.555, 24.593], [-3.577, 10.555, 24.593], [-1.15, 10.555, 24.593], [-8.429, 8.068, 24.593], [-6.003, 8.068, 24.593], [-3.577, 8.068, 24.593], [-1.15, 8.068, 24.593], [-8.429, 5.58, 24.593], [-6.003, 5.58, 24.593], [-3.577, 5.58, 24.593], [-1.15, 5.58, 24.593]]}, "notes_on_the_results": {"warnings": ["The first layer's atoms have moved sideways against one another by 0.5 Å in rms, so that layer has turned or rearranged under the rest of the film, and the results are for that structure. In PET-MAD this placing takes 0.73 J/m² to part, against a median of 0.70 for all 16."]}, "run_times": ["search of a film's placings with PET-MAD (112 atoms): 85 s on 16 vCPUs (Intel Xeon).", "r²SCAN+rVV10 relaxation of a slab, 5 runs (48 to 112 atoms): 57 to 765 s each on 16 vCPUs (AMD EPYC, Intel Xeon).", "r²SCAN+rVV10 levels of a slab (112 atoms): 421 s on 16 vCPUs (AMD EPYC)."]}